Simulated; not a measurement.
{"formula": "SrCa2PbBr8", "space_group": "P2/m", "property": "Bader charges", "method": {"name": "r²SCAN+rVV10, with Bader's analysis of the density", "program": "our DFT code", "known_error": "In our tests on over 100 crystals, our DFT code's and VASP's mean charges of an element differed by 0.01 e in the median, and by about 0.3 e at most, in perchlorates, where our DFT code's match a calculation with all the electrons."}, "notes": ["Sites are numbered by element in the order of the structure's list, and are given only where an element's atoms differ by 0.05 e or more.", "A Bader charge is not an oxidation state: in a salt it's usually smaller, and in an alloy it also counts how the atoms share the space.", "Our own script averages the atoms' charges, and gives any maximum of the density on a bond between two like atoms of a non-metal or metalloid to those atoms.", "The values leave out spin–orbit coupling.", "The remaining notes are on the crystal's structure and ground state.", "Without spin–orbit coupling, the gap in r²SCAN+rVV10 of a halide of Tl or Pb is typically about 10% too narrow.", "With spin–orbit coupling a gap in r²SCAN+rVV10 is usually too narrow, so it needn't be nearer the real one than the gap without."], "values": {"mean_charges_e": {"Sr": 1.6, "Ca": 1.58, "Pb": 1.23, "Br": -0.75}, "charges_of_unlike_sites_e": {"Br1": -0.79, "Br2": -0.74, "Br3": -0.73}, "mean_basin_volumes_Å3": {"Sr": 19.4, "Ca": 14.0, "Pb": 25.1, "Br": 41.9}}, "structure": {"cell": {"a": 6.648, "b": 8.827, "c": 7.019, "beta": 89.93}, "sites": [["Sr", "1a", 0, 0, 0], ["Ca", "2l", 0.5, 0.2506, 0.5], ["Pb", "1b", 0, 0.5, 0], ["Br", "2m", 0.2618, 0, 0.3551], ["Br", "2n", 0.2593, 0.5, 0.3555], ["Br", "4o", 0.2587, 0.2507, 0.8418]], "relaxed_in": "r²SCAN+rVV10", "starting_structure": "a calculated one from the Alexandria database"}, "ground_state": {"method": "r²SCAN+rVV10", "program": "our DFT code", "energy_above_hull_meV_per_atom": 32, "magnetic_order": "none"}, "run_times": {"this_property": ["Our DFT code, r²SCAN+rVV10 single point with Bader charges (12 atoms, 96 k-points): 25 s on 16 vCPUs (Intel Xeon)."]}}